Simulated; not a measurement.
{"property": "adsorption energy", "adsorbate": "GaEt3", "adsorbate_name": "triethylgallium", "adsorbate_formula": "C6H15Ga", "surface": "bare C54-TiSi₂(001)", "series": ["Adsorption of compounds of Ga on bare C54-TiSi₂(001), changing the ligands", "Adsorption of GaEt3 on bare silicides and aluminides, changing the compound"], "definition": "The energy of the slab with one adsorbate, less those of the relaxed clean slab and the free adsorbate, so that a negative one means binding. It has no zero-point, thermal or spin–orbit term.", "method": "Plane-wave PAW DFT, with a dipole correction and Gaussian smearing of 0.2 eV, extrapolated to none. r²SCAN+rVV10 relaxed the slabs at a cutoff of 570 eV with a shifted 2×2 mesh, and their energies are single points with a Γ-centred 3×3 mesh. rev-vdW-DF2, vdW-DF2 and optB88-vdW each relaxed the lowest structure and its references again, with no search of its own (so a looser form may be lower in it) and with the slab scaled to its own lattice, at 510 eV (570 for vdW-DF2 and optB88-vdW). The free adsorbate is in a box, at Γ with 0.01 eV of smearing, relaxed from a conformer that the learned potential OrbMol chose. The DFT code's cutoffs are the middle of a smooth edge, and its single points have its search for lower electronic states. The slab's runs have no spin.", "slab": "The slab was cut from the bulk crystal, with 4 atomic layers. The lowest 2 are held at the bulk's places. Its cell has 32 Ti and 64 Si, and one adsorbate on one side, which is 0.64 per nm².", "search": "The learned potential PET-MAD with D3 and another learned potential proposed poses from 240 starts and 48 further moves. DFT took a few steps in 13 trials, and went on to relax 7. The search was for the whole molecule, and didn't look for its reactions, whose products may lie much lower. Starts were put in contact, so a barrier may lie between the gas and a structure here.", "known_errors": "This sort of face wasn't checked against measurements. On others r²SCAN+rVV10 mostly bound small adsorbates too strongly, with mean errors of 23% for atoms, radicals and CO on bare metals, 31% for other molecules there and 41% on bare conducting compounds. Against the RPA on its own structures, on Cu, Ru, Mo and TiN, r²SCAN+rVV10 bound molecules more strongly by 0.42 eV on average (44%, in 38 cases), and atoms and radicals by 0.45 eV (12%, in 17). rev-vdW-DF2 did so by 21% and 13%. In 70 random cases, two searches that were at least as thorough as this one differed by over 0.05 eV in five (by up to 1.2 eV, or about 50%), and in a sixth only one of them found a minimum with the molecule whole. So a lower structure is missed in a few per cent or more. In 25 cases, 1.3 to 2 times the area moved the energy by 0.02 eV on average (1%), and 0.19 at most. On ten metallic faces two more held layers moved CO's and O's energies by 0.06 eV on average (2%), and by 0.13 at most.", "notes": ["This four-layer slab takes a slight (2×1) distortion, which is calculated and not a measured one.", "The energies here count from a higher, metastable form."], "adsorption_energy_eV": {"r²SCAN+rVV10": -2.07, "rev-vdW-DF2": -1.92, "vdW-DF2": null, "optB88-vdW": null}, "why_null": {"vdW-DF2": "The slab doesn't keep its form in that functional, where atoms of the clean one moved by up to 1.0 Å.", "optB88-vdW": "The slab doesn't keep its form in that functional, where atoms of the clean one moved by up to 1.1 Å."}, "agreement": "The 2 functionals agree on the sign. They span 0.15 eV, or 7% of r²SCAN+rVV10's value.", "lower_product_from_another_start": {"about": "So in r²SCAN+rVV10 the whole adsorbate is at best metastable. The barrier to this wasn't calculated and may be high, and other products may lie lower.", "binding": "It is split into C4H10Ga (bonded to the surface's Si and Ti) and C2H5 (bonded to the surface's Si and Ti). Within the adsorbate 1 Ga–C bond opened. Within the slab 4 Si–Si bonds opened and 2 Si–Si bonds formed.", "energy_from_the_same_zero_eV": {"r²SCAN+rVV10": -2.68, "rev-vdW-DF2": -2.46, "vdW-DF2": null, "optB88-vdW": null}, "why_null": {"vdW-DF2": "The slab doesn't keep its form in that functional, where atoms of the clean one moved by up to 1.0 Å.", "optB88-vdW": "The slab doesn't keep its form in that functional, where atoms of the clean one moved by up to 1.1 Å."}}, "log10_of_the_desorption_rate_per_s": {"about": "Only an estimate, which takes the binding energy for the barrier. Its prefactor of 1e16 per second is assumed, and could be off by two or three powers of ten. Each 0.1 eV of error in the energy is about another, and r²SCAN+rVV10 mostly binds too strongly, so the true rate is probably higher, and may lie outside the range. A reaction may come first.", "150 °C": {"r²SCAN+rVV10": -9, "range_over_the_functionals": [-9, -7]}, "300 °C": {"r²SCAN+rVV10": -2, "range_over_the_functionals": [-2, -1]}}, "in_r²SCAN+rVV10": {"geometry": {"about": "A bond here is a distance within 0.4 Å of the sum of two covalent radii, or 0.3 Å with H.", "binding": "Its Ga is bonded to 1 Si and 1 Ti of the surface; 3 of its C are each bonded to 1 Ti of the surface; 3 of its H are each bonded to 1 Ti of the surface.", "bonds_to_the_surface": {"adsorbate Ga (which had bonds to 3 C) to surface Ti": {"ang": [2.92], "bond_index_ICOBI": [0.15]}, "adsorbate C (which had bonds to 1 C, 2 H and 1 Ga) to surface Ti": {"ang": [2.48], "bond_index_ICOBI": [0.23]}, "adsorbate H (which had bonds to 1 C) to surface Ti": {"ang": [2.04, 2.18, 2.18], "bond_index_ICOBI": [0.07, 0.05, 0.05]}, "adsorbate Ga (which had bonds to 3 C) to surface Si": {"ang": [2.5], "bond_index_ICOBI": [0.6]}, "adsorbate C (which had bonds to 1 C and 3 H) to surface Ti": {"ang": [2.66, 2.76], "bond_index_ICOBI": [0.1, 0.09]}}, "height_of_its_lowest_Ga_over_the_outermost_Si_and_Ti_ang": 2.41, "its_most_changed_bonds_free_and_adsorbed_ang": {"Ga–C": [[1.971, 2.094], [1.971, 2.028], [1.971, 2.013]], "C–H": [[1.097, 1.119], [1.092, 1.11], [1.092, 1.109], [1.094, 1.107]]}, "angles_free_and_adsorbed_deg": {"at its bonded Ga": [[119.9, 120.0, 120.0], [106.4, 108.4, 111.6]]}, "largest_move_in_the_slab_but_for_H_ang": {"Si": 0.23}, "shortest_distance_to_its_periodic_images_ang": 5.79}, "parts_of_the_energy_eV": {"straining_the_slab": 0.24, "straining_the_adsorbate": 1.17, "between_its_periodic_images_without_the_slab": 0.0, "joining_the_two_in_those_shapes": -3.48}, "rVV10's_term_within_the_whole_eV": -0.68, "bader_charges_e": {"net_on_the_adsorbate's_atoms": -0.46, "at_its_closest_bonds_before_and_after": {"adsorbate C (which had bonds to 1 C, 2 H and 1 Ga)": [-0.36, -0.44], "adsorbate Ga (which had bonds to 3 C)": [1.26, 1.03], "surface Si": [-0.58, -0.64], "adsorbate H (which had bonds to 1 C)": [-0.02, -0.09]}}, "dipole_of_the_free_adsorbate_debye": 0.01, "work_function_clean_and_covered_eV": [3.84, 3.62], "d_band_centre_of_the_clean_site_from_the_fermi_level_eV": {"Ti": 0.97}, "other_relaxed_structures": [{"binding": "3 of its C are each bonded to 1 Ti of the surface; its Ga is bonded to 1 Si of the surface; 4 of its H are each bonded to 1 Ti of the surface.", "closest_bonds": ["adsorbate C (which had bonds to 1 C, 2 H and 1 Ga) to surface Ti, 2.29 Å", "adsorbate Ga (which had bonds to 3 C) to surface Si, 2.48 Å"], "energy_from_the_same_zero_eV": -2.03}, {"binding": "2 of its C are each bonded to 1 Ti of the surface; its Ga is bonded to 1 Si of the surface; 3 of its H are each bonded to 1 Ti of the surface.", "closest_bonds": ["adsorbate C (which had bonds to 1 C, 2 H and 1 Ga) to surface Ti, 2.29 Å", "adsorbate Ga (which had bonds to 3 C) to surface Si, 2.50 Å"], "energy_from_the_same_zero_eV": -1.98}], "structure": {"about": "In Å, from the slab's nearest atom, with z along the outward normal.", "cell_ang": [[12.547, 0.0, 0.0], [-1.763, 12.492, 0.0], [0.0, 0.0, 27.0]], "adsorbate": ["Ga 1.40 1.23 2.26", "C 0.15 -1.23 3.34", "C -0.25 -0.04 2.47", "H -0.71 -1.84 3.62", "H 0.86 -1.89 2.83", "H 0.63 -0.89 4.26", "H -0.90 0.64 3.03", "H -0.99 -0.44 1.72", "C 4.33 1.14 2.62", "C 3.05 0.44 3.09", "H 4.15 2.16 2.25", "H 5.10 1.23 3.38", "H 4.82 0.52 1.84", "H 3.14 -0.64 2.93", "H 2.93 0.58 4.17", "C 1.04 4.29 2.55", "C 1.02 2.95 3.26", "H 0.13 4.40 1.93", "H 1.02 5.16 3.22", "H 1.96 4.41 1.94", "H 0.05 2.83 3.76", "H 1.77 2.96 4.06"], "nearest_atoms_of_the_slab": ["Ti 0.00 0.00 0.00", "Ti 4.58 1.46 -0.11", "Ti 0.93 4.59 -0.09", "Si 1.83 1.96 -0.10", "Si 5.40 -1.25 -0.11", "Si 3.68 3.89 -0.21", "Si -1.77 -2.39 -0.19", "Si -2.79 0.66 -0.20", "Si -0.94 2.64 -0.13", "Si -1.86 5.05 -0.15", "Si 0.78 -2.51 -0.16", "Si 2.77 -0.62 -0.22", "Si 7.22 0.74 -0.18", "Si 2.64 6.91 -0.18", "Si 0.10 7.06 -0.18", "Si 6.21 3.80 -0.17"]}}, "as_the_other_functionals_relaxed_it": {"rev-vdW-DF2": {"lattice_longer_by_percent": 0.6, "binding": "Its Ga is bonded to 1 Si and 1 Ti of the surface; 3 of its H are each bonded to 1 Ti of the surface; 3 of its C are each bonded to 1 Ti of the surface.", "bond_from_its_Ga_to_Ti_ang": 2.93}}, "orbital_levels_from_the_vacuum_eV": {"about": "An empty level within 1.2 eV of the vacuum is left out.", "r²SCAN+rVV10": {"free_adsorbate": {"highest_filled": -5.84}}}, "runs_below": "They are those on the slab with its adsorbate, and any that ran out of memory. The references' had like inputs, and are left out with their warnings. The first steps were stopped after six on purpose, which the DFT code can call a failure.", "run_times": ["relaxations with a learned potential, and not DFT (118 atoms): 41 s on one shared H100.", "search for poses with the learned potential PET-MAD-S 1.6.0 and D3 (118 atoms): 1,295 s on 16 vCPUs (Intel Xeon).", "r²SCAN+rVV10 first steps from several poses in the DFT code, 4 runs (118 atoms): 408 to 1,411 s each on 8 vCPUs (AMD EPYC, Intel Xeon).", "r²SCAN+rVV10 relaxation, 7 runs (118 atoms): 180 to 803 s each on 8 vCPUs (AMD EPYC, Intel Xeon).", "r²SCAN+rVV10 single point, 4 runs (118 atoms): 198 to 447 s each on 16 vCPUs (AMD EPYC).", "rev-vdW-DF2 relaxation, 2 runs (118 atoms): 386 to 513 s each on 8 vCPUs (AMD EPYC, Intel Xeon).", "rev-vdW-DF2 single point, 2 runs (118 atoms): 57 to 181 s each on 16 vCPUs (AMD EPYC, Intel Xeon).", "vdW-DF2 relaxation, 2 runs (118 atoms): 684 to 794 s each on 8 vCPUs (AMD EPYC).", "vdW-DF2 single point, 2 runs (118 atoms): 64 to 360 s each on 16 vCPUs (AMD EPYC, Intel Xeon).", "optB88-vdW relaxation, 2 runs (118 atoms): 659 to 841 s each on 8 vCPUs (AMD EPYC).", "optB88-vdW single point, 2 runs (118 atoms): 82 to 129 s each on 16 vCPUs (AMD EPYC, Intel Xeon)."]}